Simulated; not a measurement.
{"formula": "Ti3Pd2Zn3", "space_group": "Immm", "property": "orbital make-up of the electronic states", "method": {"name": "r²SCAN, with Löwdin's projections of the states", "program": "our DFT code", "known_error": "In our tests on 61 crystals, our DFT code and VASP agreed within 0.05 eV on a centre and 1 point on a share nine times in ten, but another choice of orbitals often changes a share by 10 to 60% of itself, and typically moves a centre by 0.1 eV, or by 0.3 for an early metal's d and 0.7 for a metal's p."}, "notes": ["Our DFT code projects the states on free atoms' orbitals, made orthogonal by Löwdin's method, and our own script averages over energy, so counts and shares are approximate.", "A shell's centre is the mean energy of the middle 80% of its filled states, over all its element's atoms, and its marks are the means around their 10% and 90% points. Its count includes its share of the bonds, so a formally empty shell has one too.", "In our tests against measurement (in arXiv:1505.05245 and arXiv:2007.11150), r²SCAN put the d states of Zn and Cd 1.6 to 3.2 eV too high.", "Energies are from the Fermi level, and states are counted down to −12 eV, or −17 for Ti 3d and Zn 3d. A shell may have gaps between its marks, so its centre is a mean and needn't be a level. Weight in a distant band can pull a mark far out, and the centre too.", "Densities of states are of both spins, and are converged to about 5%, except beside narrow peaks and in dips. Those at the Fermi level are averaged over about 0.1 eV, so beside a steep edge they take in its tail.", "The rest of the states lies in shells that aren't named, such as most elements' outer s, or in no orbital, as between the atoms. Most metals' empty p shells aren't projected on, so their neighbours' counts and shares take in part of that weight.", "The remaining notes are on the crystal's structure and ground state.", "r²SCAN can give a metal moments that are too large, or that the real one lacks, and can choose the wrong order."], "caution": "The crystal's structure or ground state is in some doubt; see the notes after the results.", "values": {"filled_shells": {"Ti 3d": {"electrons_per_atom": 3.1, "centre_eV": -1.68, "lower_mark_eV": -4.8, "upper_mark_eV": -0.3}, "Pd 4d": {"electrons_per_atom": 9.3, "centre_eV": -3.79, "lower_mark_eV": -5.4, "upper_mark_eV": -2.2}, "Zn 3d": {"electrons_per_atom": 9.9, "centre_eV": -7.39, "lower_mark_eV": -7.6, "upper_mark_eV": -7.0}}, "states_at_the_fermi_level_per_eV_per_atom": 0.43, "mean_states_per_eV_per_atom_in_ranges_from_the_fermi_level": {"−1.5 to 0 eV": 0.67, "−0.3 to 0 eV": 0.49, "0 to 0.3 eV": 0.67, "0 to 1.5 eV": 0.86}, "shares_at_the_fermi_level_percent": {"Ti 3d": 71, "Pd 4d": 9, "Zn 3d": 1, "the rest": 19}, "states_at_the_fermi_level_per_eV_per_atom_of_its_element": {"Ti 3d": 0.83, "Pd 4d": 0.16, "Zn 3d": 0.011}}, "structure": {"cell": {"a": 3.839, "b": 4.001, "c": 15.607}, "sites": [["Ti", "2a", 0, 0, 0], ["Ti", "4j", 0.5, 0, 0.3693], ["Pd", "4i", 0, 0, 0.2473], ["Zn", "2c", 0.5, 0.5, 0], ["Zn", "4j", 0.5, 0, 0.127]], "relaxed_in": "r²SCAN", "starting_structure": "a calculated one from the Alexandria database"}, "ground_state": {"method": "r²SCAN", "program": "our DFT code", "energy_above_hull_meV_per_atom": 46, "magnetic_order": "antiferromagnetic"}, "notes_on_the_results": {"notes": ["Within 1.5 eV of the Fermi level the density of states, per eV and atom and averaged over about 0.1 eV, is highest (1.32) at +1.40 eV. Within 1.5 eV of the Fermi level it is lowest (0.42) at −0.05 eV.", "The remaining notes are on the crystal's structure and ground state.", "A non-collinear magnetic order, of which none was calculated, is likely to be lower.", "In its magnetic order, a distortion strains the crystal by up to 0.2%, which is averaged out in the structure that is given."]}, "run_times": {"this_property": ["Our DFT code, r²SCAN single point with density of states (16 atoms, 500 k-points, 2,916-point k-mesh for the density of states, spin-polarised): 2.0 min on 16 vCPUs (AMD EPYC)."]}}